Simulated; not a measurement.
{"material": "amorphous SiO₂/largely crystalline HfO₂ with an oxide layer of 50% Ca and 50% Sr", "family": "dipole layers between amorphous silica and largely crystalline hafnia", "design": {"dopant": "Sr", "codopant": "Ca", "share": 50}, "added_cations_1e14_per_cm2": {"Ca": 3.63, "Sr": 3.63}, "method": "Learned potentials made this structure. NEP89 quenched the two films, and PET-MAD relaxed them, and then, with every mass set to 25 u, melted the middle of the stack at 5000 K, held it at 3200 K for 4.5 ps, cooled it to 1400 K in 9 ps and then to 100 K, and relaxed it. r²SCAN at 500 eV (PAW, Γ point, dipole correction) then relaxed it for up to 12 steps, towards 0.12 eV/Å. Atoms tagged 0 stayed where the potentials put them, and those tagged 2 moved as one body. The undoped stacks' and crystalline oxides' values were calculated beforehand in the DFT code, with the same PAW files. A threshold shift is the vacuum step of a blank, which is the same stack with a layer of HfO₂, less this stack's.", "check_against_measurements": "This method missed its check: for six elements, differences between mean shifts were 0.32 V off, where 0.25 was allowed and predicting no change gives 0.44. That supports a large change's direction, and not its size. The other quantities are unchecked. No measured shift was compared for Ca. Measured with Sr alone, in other stacks: the most negative of five caps of unknown dose (Kirsch et al., Applied Physics Letters, 2008), whose shifts were 0.25 to 0.6 V in size (Sivasubramani et al., VLSI Symposium 2007).", "limits": "There is no silicon channel, gate metal or fixed charge, and the layer was put at the interface by hand. The potentials have no explicit long-range electrostatics. PET-MAD's energies favour large dipoles more than r²SCAN's do, so it probably exaggerates differences between layers. The slab's free faces can set its gap. The melt's height is fixed by an assumed volume for each oxide, which the added thickness mostly repeats.", "note": "This is one small glass. Its step scatters from glass to glass by 0.6 to 1.2 V, depending on the layer, so only the mean of many is a prediction. A state's shares are as the DFT code divides it among the atoms, and another division would give other shares.", "zero_of_the_shifts": "The blank only adds HfO₂ to HfO₂, which should shift nothing, yet its vacuum step lies 0.26 ± 0.05 V from that of the stack with no layer, for an unknown cause. So the zero of these shifts is unsure by about that much, and those from the blank were mostly more negative than the measured ones.", "threshold_shift_of_all_cells_V": {"mean": -1.178, "standard_error": 0.075, "cells": 127, "mean_from_the_stack_with_no_layer": -0.917}, "r2SCAN": {"vacuum_step_hafnia_less_silica_eV": -1.747, "slab_gap_eV": 3.668, "highest_filled_state_shares": {"O": 0.94, "Si": 0.0, "Hf": 0.04, "Ca": 0.01, "Sr": 0.01}, "lowest_empty_state_shares": {"O": 0.39, "Si": 0.0, "Hf": 0.61, "Ca": 0.0, "Sr": 0.0}, "threshold_shift_V": 0.286, "largest_force_left_eV_per_angstrom": 0.546, "dopants": {"Ca": {"effective_coordination_number": 5.23, "oxygen_bond_angstrom": 2.391, "share_of_its_oxygens_on_Si": 0.53, "share_of_its_oxygens_on_Hf": 0.53}, "Sr": {"effective_coordination_number": 5.43, "oxygen_bond_angstrom": 2.533, "share_of_its_oxygens_on_Si": 0.78, "share_of_its_oxygens_on_Hf": 0.22}}, "Si_O_Si_bridges": 42, "oxygens_on_one_Si": 12, "O_O_bonds": 0}, "structure_from_the_learned_potentials": {"cell_angstrom": [10.5, 10.5, 29.0], "elements": "O Si O O O O O O O O O O O Si Si Si O O Si Si O O O O Si Si O Si Si O Si O Si O O O O Si O Si Si O O O Si O O O O O Si O O O O O O O Si O Si O Si O O Si Si Si Si O O O Hf O O Hf Hf O O O O O O O O O O O O Hf O O O Hf O Hf O O O O O O Hf O Hf O O Hf Hf Hf O O Hf O O O Hf Hf O O O O Hf O Hf Hf O Hf O Hf O Hf O O Hf Hf O O O Hf O O O Hf O Ca O O O Sr Sr O Ca O Sr Sr Ca O O Ca", "tags": "0110011100010000110011011111000110010011100000101001011000011110001100111112112222211121222111121121222111221121222211221121212211222112221112121111111111111111", "positions_angstrom": [[9.02, 7.674, 6.172], [8.228, 7.51, 12.272], [3.22, 6.507, 10.87], [6.569, 7.898, 8.781], [5.704, 0.952, 7.823], [1.624, 0.444, 12.705], [7.333, 6.378, 12.903], [2.463, 1.927, 9.449], [7.184, 9.766, 6.234], [5.627, 4.313, 5.606], [6.888, 3.154, 7.49], [1.041, 3.036, 11.443], [9.786, 10.264, 6.131], [10.114, 6.482, 6.51], [3.222, 9.884, 6.452], [6.782, 3.162, 5.862], [4.978, 7.976, 12.207], [0.992, 5.42, 12.361], [4.653, 4.762, 6.871], [9.652, 3.538, 6.146], [5.702, 5.977, 10.486], [9.746, 7.213, 12.737], [3.261, 10.345, 8.004], [5.818, 2.737, 9.897], [4.648, 6.517, 11.67], [2.047, 6.222, 9.815], [1.814, 9.912, 10.297], [1.383, 4.648, 16.387], [9.175, 4.836, 8.768], [6.327, 1.685, 5.371], [5.993, 0.391, 6.299], [7.546, 10.084, 10.46], [0.998, 9.871, 11.739], [0.166, 2.249, 6.005], [3.303, 5.57, 6.447], [9.399, 3.8, 12.827], [5.41, 5.811, 7.837], [2.508, 6.942, 6.864], [4.488, 0.716, 11.004], [4.892, 2.203, 11.21], [7.79, 8.761, 9.522], [2.224, 7.022, 8.456], [3.272, 8.268, 6.371], [9.987, 6.098, 8.102], [8.67, 9.215, 6.662], [1.891, 0.118, 5.83], [8.305, 7.648, 10.625], [4.352, 3.371, 7.708], [8.158, 1.053, 12.817], [10.084, 5.055, 5.699], [0.534, 0.724, 6.534], [9.662, 4.495, 10.304], [1.067, 7.062, 6.152], [3.622, 3.315, 11.228], [5.595, 2.626, 12.603], [8.748, 9.251, 8.284], [8.274, 3.358, 5.29], [9.363, 3.619, 7.729], [5.638, 2.512, 8.296], [1.974, 4.603, 9.558], [8.308, 10.263, 11.922], [4.731, 5.532, 12.936], [10.463, 4.237, 11.752], [4.597, 10.316, 5.731], [0.81, 0.624, 8.163], [6.348, 6.304, 9.037], [2.265, 3.212, 10.362], [0.654, 7.003, 12.022], [2.168, 0.381, 9.053], [7.698, 5.417, 9.032], [7.798, 8.983, 12.842], [0.693, 6.9, 10.406], [0.077, 7.427, 18.399], [7.327, 8.891, 20.0], [5.739, 9.104, 17.938], [2.006, 0.802, 23.277], [1.843, 10.034, 19.545], [3.386, 6.063, 19.125], [3.756, 7.201, 23.709], [3.755, 10.008, 23.65], [7.254, 10.01, 23.657], [7.257, 1.952, 23.708], [3.756, 4.759, 23.655], [5.395, 3.866, 17.898], [7.188, 3.945, 19.951], [5.758, 6.676, 18.706], [8.996, 4.806, 21.701], [5.434, 1.327, 18.342], [9.005, 7.527, 21.894], [9.005, 0.805, 23.28], [5.504, 10.054, 21.696], [4.334, 10.285, 14.406], [2.651, 5.01, 15.535], [3.879, 2.503, 17.797], [0.134, 8.812, 20.078], [2.006, 6.053, 23.282], [1.874, 8.412, 18.335], [8.648, 6.31, 18.516], [8.995, 10.054, 21.695], [8.648, 0.884, 17.698], [7.254, 4.761, 23.663], [5.505, 4.805, 21.7], [5.507, 0.804, 23.281], [3.917, 1.988, 15.932], [5.306, 4.93, 19.525], [3.87, 9.147, 19.922], [3.756, 1.949, 23.707], [0.257, 3.39, 22.182], [9.008, 10.283, 19.424], [1.927, 4.735, 19.603], [2.003, 4.801, 21.699], [9.002, 3.582, 18.021], [3.758, 8.639, 22.178], [2.007, 2.275, 21.89], [5.506, 7.526, 21.896], [2.003, 10.05, 21.694], [3.976, 7.888, 18.229], [9.143, 4.722, 19.616], [0.254, 10.009, 23.647], [0.257, 7.201, 23.707], [2.785, 0.725, 18.13], [7.406, 0.998, 19.878], [0.256, 8.638, 22.177], [0.296, 0.754, 19.372], [7.256, 3.395, 22.184], [5.819, 10.268, 19.602], [7.257, 7.203, 23.71], [3.757, 3.39, 22.181], [0.286, 3.544, 20.095], [7.334, 2.362, 18.008], [0.258, 1.95, 23.706], [9.005, 6.055, 23.285], [5.508, 2.277, 21.895], [0.379, 6.051, 19.808], [7.304, 7.717, 17.826], [5.507, 6.054, 23.285], [9.006, 2.278, 21.893], [0.255, 4.759, 23.652], [3.598, 8.554, 16.445], [3.097, 0.001, 15.925], [3.689, 3.559, 19.994], [2.006, 7.524, 21.892], [0.261, 3.652, 15.734], [7.256, 8.644, 22.181], [9.903, 9.986, 11.56], [3.724, 9.761, 12.371], [1.26, 0.562, 15.67], [0.584, 5.928, 17.069], [7.296, 2.813, 16.084], [10.411, 1.713, 13.898], [3.467, 3.752, 13.78], [1.99, 3.719, 17.764], [8.619, 4.759, 16.076], [9.116, 8.773, 17.922], [7.197, 4.264, 11.802], [6.276, 1.275, 14.498], [5.744, 7.288, 14.295], [7.193, 6.914, 16.082], [1.48, 8.376, 12.364], [0.251, 1.882, 17.393]]}, "structure_after_r2SCAN": {"cell_angstrom": [10.5, 10.5, 29.0], "elements": "O Si O O O O O O O O O O O Si Si Si O O Si Si O O O O Si Si O Si Si O Si O Si O O O O Si O Si Si O O O Si O O O O O Si O O O O O O O Si O Si O Si O O Si Si Si Si O O O Hf O O Hf Hf O O O O O O O O O O O O Hf O O O Hf O Hf O O O O O O Hf O Hf O O Hf Hf Hf O O Hf O O O Hf Hf O O O O Hf O Hf Hf O Hf O Hf O Hf O O Hf Hf O O O Hf O O O Hf O Ca O O O Sr Sr O Ca O Sr Sr Ca O O Ca", "tags": "0110011100010000110011011111000110010011100000101001011000011110001100111112112222211121222111121121222111221121222211221121212211222112221112121111111111111111", "positions_angstrom": [[9.02, 7.674, 6.172], [8.207, 7.528, 12.329], [3.218, 6.52, 10.862], [6.569, 7.898, 8.781], [5.704, 0.952, 7.823], [1.439, 0.473, 12.717], [7.41, 6.344, 13.022], [2.41, 1.946, 9.414], [7.184, 9.766, 6.234], [5.627, 4.313, 5.606], [6.888, 3.154, 7.49], [1.03, 3.066, 11.46], [9.786, 10.264, 6.131], [10.114, 6.482, 6.51], [3.222, 9.884, 6.452], [6.782, 3.162, 5.862], [4.936, 7.877, 12.308], [1.02, 5.476, 12.317], [4.653, 4.762, 6.871], [9.652, 3.538, 6.146], [5.714, 6.007, 10.47], [9.754, 7.218, 12.767], [3.261, 10.345, 8.004], [5.836, 2.743, 9.879], [4.646, 6.457, 11.651], [2.038, 6.23, 9.814], [1.865, 9.928, 10.318], [2.268, 5.287, 15.948], [9.175, 4.836, 8.768], [6.327, 1.685, 5.371], [5.993, 0.391, 6.299], [7.517, 10.082, 10.427], [0.963, 9.878, 11.705], [0.166, 2.249, 6.005], [3.303, 5.57, 6.447], [9.44, 3.983, 12.905], [5.41, 5.811, 7.837], [2.508, 6.942, 6.864], [4.461, 0.669, 10.841], [4.902, 2.135, 11.137], [7.788, 8.745, 9.521], [2.224, 7.022, 8.456], [3.272, 8.268, 6.371], [9.987, 6.098, 8.102], [8.67, 9.215, 6.662], [1.891, 0.118, 5.83], [8.246, 7.629, 10.669], [4.352, 3.371, 7.708], [8.372, 1.093, 12.659], [10.084, 5.055, 5.699], [0.534, 0.724, 6.534], [9.656, 4.499, 10.312], [1.067, 7.062, 6.152], [3.626, 3.24, 11.191], [5.668, 2.53, 12.489], [8.748, 9.251, 8.284], [8.274, 3.358, 5.29], [9.363, 3.619, 7.729], [5.638, 2.512, 8.296], [1.966, 4.611, 9.571], [8.384, 10.255, 11.822], [4.848, 5.335, 12.749], [10.482, 4.29, 11.748], [4.597, 10.316, 5.731], [0.81, 0.624, 8.163], [6.348, 6.304, 9.037], [2.246, 3.206, 10.358], [0.647, 7.048, 11.994], [2.168, 0.381, 9.053], [7.698, 5.417, 9.032], [7.848, 9.044, 12.823], [0.68, 6.941, 10.38], [0.885, 8.073, 17.841], [8.121, 9.492, 19.457], [6.527, 9.698, 17.382], [2.805, 1.385, 22.731], [2.609, 10.664, 19.068], [4.196, 6.662, 18.625], [4.554, 7.784, 23.163], [4.554, 10.591, 23.103], [8.052, 10.592, 23.111], [8.055, 2.534, 23.162], [4.554, 5.341, 23.108], [6.199, 4.472, 17.334], [7.987, 4.537, 19.432], [6.575, 7.278, 18.277], [9.794, 5.388, 21.155], [6.22, 1.912, 17.816], [9.803, 8.109, 21.347], [9.803, 1.387, 22.733], [6.302, 10.636, 21.15], [4.3, 10.73, 14.057], [3.62, 5.548, 15.168], [4.668, 3.092, 17.343], [0.957, 9.363, 19.51], [2.804, 6.636, 22.736], [2.669, 9.28, 17.573], [9.493, 7.057, 18.173], [9.793, 10.636, 21.149], [9.541, 1.543, 17.143], [8.052, 5.343, 23.117], [6.303, 5.387, 21.154], [6.305, 1.386, 22.735], [4.498, 2.323, 15.578], [6.134, 5.493, 18.997], [4.642, 9.719, 19.411], [4.554, 2.532, 23.161], [1.055, 3.972, 21.635], [9.794, 10.87, 18.844], [2.718, 5.375, 19.091], [2.802, 5.383, 21.153], [9.639, 4.319, 17.345], [4.556, 9.221, 21.632], [2.805, 2.857, 21.344], [6.304, 8.108, 21.35], [2.801, 10.632, 21.148], [4.816, 8.419, 17.746], [9.916, 5.335, 19.028], [1.052, 10.591, 23.101], [1.055, 7.784, 23.161], [3.558, 1.434, 17.857], [8.206, 1.578, 19.268], [1.055, 9.22, 21.631], [1.043, 1.356, 18.972], [8.054, 3.977, 21.638], [6.605, 10.845, 19.063], [8.056, 7.785, 23.164], [4.555, 3.972, 21.635], [1.052, 4.143, 19.493], [8.117, 2.936, 17.403], [1.056, 2.532, 23.16], [9.803, 6.638, 22.738], [6.306, 2.859, 21.349], [1.211, 6.673, 19.254], [8.103, 8.257, 17.304], [6.305, 6.637, 22.739], [9.804, 2.86, 21.347], [1.053, 5.342, 23.106], [4.509, 8.72, 15.889], [3.498, 0.384, 15.767], [4.515, 4.154, 19.465], [2.804, 8.106, 21.346], [1.258, 4.243, 15.233], [8.054, 9.226, 21.635], [9.9, 9.827, 11.343], [3.73, 9.72, 12.251], [1.766, 1.135, 15.558], [1.545, 6.61, 16.586], [7.929, 3.08, 15.467], [10.388, 1.808, 14.028], [3.489, 3.631, 13.646], [2.824, 4.339, 17.31], [8.91, 5.241, 14.95], [9.899, 9.391, 17.3], [7.139, 4.278, 11.761], [6.522, 1.306, 14.315], [5.501, 7.042, 14.385], [7.917, 7.227, 15.731], [1.484, 8.4, 12.354], [1.032, 2.707, 17.128]]}, "run_times": ["melt and quench of 2 cells with the learned potential PET-MAD, 64 runs (160 atoms): 1,929 to 5,325 s each on 4 vCPUs (AMD EPYC, Intel Xeon).", "r²SCAN relaxation, 127 runs (160 atoms): 106 to 887 s each on 16 vCPUs (AMD EPYC, Intel Xeon).", "HSE06 single point, 4 runs (160 atoms): 398 to 723 s each on 16 vCPUs (AMD EPYC, Intel Xeon)."]}